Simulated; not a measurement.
{"formula": "ZnSe2O5", "space_group": "Pbcn", "property": "point defect", "of": {"defect": "Fe on Zn's site"}, "method": {"name": "r²SCAN supercell at one k-point, searched from several starting structures in PBEsol, corrected for its size, and set against HSE06's band edges", "program": "VASP 6.6.1, with our DFT code for the band edges and the permittivity, and pydefect 0.10.1 for the correction", "known_error": "Twenty-nine levels of Ti to Cu, nearly all in tetrahedral semiconductors, were 0.2 eV from measured ones on average, but both in gaps of over 3.5 eV were 0.8 too high; formation energies were 0.5 eV off for Schottky and Frenkel pairs, nearly all in halides, and a like calculation of neutral oxygen vacancies was 0.8 eV off."}, "notes": ["Charges from +4 to −4 were calculated, in a supercell of 128 atoms whose images lie 12.5 Å apart. There, at one mean-value k-point, away from Γ, VASP relaxed 54 defect structures with PBEsol, and then, with r²SCAN, the best at each charge that the defect held. A relaxation stops, often at its first step in the second functional, once it is predicted to gain under 4 meV more in the first or 8 meV in the second, and that gain is counted. One that runs out of steps may have up to 50 meV left. The size correction (after Kumagai and Oba) uses a static permittivity of 9.5 to 15.0 by axis.", "An electron that might trap itself beside it wasn't sought. Only the nearest neighbours are listed, so longer bonds may be left out.", "The remaining notes are on the crystal's structure and ground state.", "The gap in r²SCAN is typically 20 to 30% too narrow, by our tests."], "caution": "Some of these results are doubtful; see the notes after them.", "structure": {"cell": {"a": 6.801, "b": 10.436, "c": 6.055}, "sites": [["Zn", "4c", 0, 0.0597, 0.25], ["Se", "8d", 0.1319, 0.3453, 0.0296], ["O", "4c", 0, 0.4309, 0.25], ["O", "8d", 0.1579, 0.0668, 0.5448], ["O", "8d", 0.1951, 0.2097, 0.1569]], "relaxed_in": "r²SCAN", "starting_structure": "a calculated one from the Materials Project"}, "values": {"stable_charges": null, "transition_levels": null, "formation_energy_with_fermi_level_at_valence_band_top_eV": null, "formation_energy_with_fermi_level_in_mid_gap_eV": null}, "ground_state": {"method": "r²SCAN", "program": "our DFT code", "energy_above_hull_meV_per_atom": 0, "magnetic_order": "none"}, "notes_on_the_results": {"notes": ["The band edges are HSE06's, by our DFT code, 4.4 eV apart. Aligned by the mean electrostatic potential, HSE06's valence-band top lies 0.54 eV below r²SCAN's, and its conduction-band bottom 0.36 eV above r²SCAN's, whose gap is 3.50 eV with the supercell's settings. Unless it is said below, a deep level stays put while those edges move, so its depth changes by that edge's shift.", "The defect's levels aren't settled, since at a charge of −2 a run didn't finish or didn't settle.", "The study goes on without counting those runs of the defect, so none of the numbers below is settled. As the Fermi level rises through the gap, the defect's charge goes from +1 to 0, then −2, then −4. (+1/0) lies 2.13 eV above the valence-band top and 2.28 eV below the conduction-band bottom. (0/−2) lies 3.26 eV above the valence-band top and 1.14 eV below the conduction-band bottom. It takes more than one electron at once (negative U), and there the charge −1 lies 0.25 eV higher. (−2/−4) lies 3.36 eV above the valence-band top and 1.04 eV below the conduction-band bottom. It takes more than one electron at once (negative U), and there the charge −3 lies 0.31 eV higher.", "At a charge of 0, with four unpaired electrons and 94% of the atoms' spin on one Fe, it has 6 O at 2.11 Å, where Zn had 6 O at 2.08 to 2.13 Å. At a charge of +1, with five unpaired electrons and 85% of the atoms' spin on one Fe, it has 6 O at 2.02 to 2.05 Å, where Zn had 6 O at 2.08 to 2.13 Å. At a charge of −2, with four unpaired electrons and 93% of the atoms' spin on one Fe, it has 6 O at 2.01 to 2.19 Å, where Zn had 6 O at 2.08 to 2.13 Å, and one O atom has moved 1.0 Å away from the defect's site. At a charge of −4, with four unpaired electrons and 93% of the atoms' spin on one Fe, it has 6 O at 2.00 to 2.21 Å, where Zn had 6 O at 2.08 to 2.13 Å, and 2 O atoms have moved 1.4 to 1.6 Å away from the defect's site.", "Formation energy, not settled: 0.73 eV with the Fermi level in mid-gap (−1.40 eV at the valence-band top and −3.64 eV at the conduction-band bottom), with chemical potentials, counted from the elements at 0 K, of −2.88 eV for Fe and −2.72 eV for Zn, in equilibrium with elemental Se, solid ZnSeO₃ from the Materials Project and solid Zn₃Fe₂(SeO₃)₆ from the Materials Project. By these energies the crystal can't form from O₂ at 1000 K and 1 bar (−1.10 eV for O), so the growth that needs the least of that gas is taken, whether or not it is the best. Where the energy is below zero, the defect would form until it had moved the Fermi level.", "At a charge of +1 the defect can capture an electron from the conduction-band bottom, which frees 2.28 eV. Its luminescence isn't settled, since its levels aren't, so these numbers are only for information. The atoms then move, by 2.0 amu^½ Å in mass-weighted distance, and give 0.66 eV to phonons, so the emission peaks at 1.62 eV. Of that relaxation, 0.26 eV is the correction for the cell's size, mostly for the ions' polarisation beyond it. The motion and its forces are only those within the cell. By the forces that set off that motion, the phonons' mean energy is 66 meV, and so the Huang–Rhys factor is 10. That makes the band 0.49 eV wide at half its height in the cold, and 0.53 eV at 300 K. The two states' parabolas cross 1.00 eV up, which is the classical barrier to capture without light. Any error in HSE06's gap passes into these energies.", "At a charge of −2 at least one starting structure didn't settle, or rearranged the whole cell, and is left out. Where Fe has a partly filled d or f shell, its levels are less sure, since r²SCAN misplaces such a shell."]}, "run_times": {"this_property": ["Our DFT code, r²SCAN single point (32 atoms, 24 k-points): 18 s on 4 vCPUs (AMD EPYC).", "Our DFT code, HSE06 single point with band energies (32 atoms, 18 k-points, bands at 1 k-point): 2.3 min on 16 vCPUs (AMD EPYC).", "Our DFT code, r²SCAN single point with band energies (32 atoms, 75 k-points, bands at 4 k-points): 12 s on 16 vCPUs (AMD EPYC).", "Our DFT code, r²SCAN DFPT Γ-point phonons, permittivity and Born charges with their ground state (32 atoms, 24 k-points, further k-points of its own for the field's response): 1.7 min on 16 vCPUs (AMD EPYC).", "pydefect, finite-size charge corrections, 61 runs: 2 to 4 s each on 4 vCPUs, summing to 2.5 min.", "Its runs, timed or not, include those on the perfect crystal, and any on an element, but not those behind its hull of competing phases."]}}